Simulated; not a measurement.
{"formula": "Li2CaBr4", "space_group": "C2/m", "property": "lattice thermal conductivity", "of": {"temperature_K": 300}, "method": {"name": "the phonons' Boltzmann equation with three-phonon, four-phonon and isotope scattering, and wave-like tunnelling between branches, on forces from r²SCAN+rVV10", "program": "The DFT code, phono3py 4.13 and FourPhonon 1.3, with our own scripts for the force constants", "known_error": "In our tests near 300 K, some in PBEsol, crystals that were too anharmonic for this method or had imaginary modes came out at 0.3 to 4 times the measured value."}, "notes": ["The crystal is taken as perfectly ordered, and any mixing of its elements on one kind of site, as in a solid solution, would usually lower the conductivity, and greatly if their masses differ widely.", "An element's sites are numbered in the order in which the structure lists them.", "Wavevectors q are in the reciprocal axes of the conventional cell.", "The remaining notes are on the crystal's structure and ground state.", "The gap of a halide in r²SCAN+rVV10 is typically 25 to 35% too narrow, by our tests."], "caution": "Some of these results are doubtful; see the notes after them.", "values": {"conductivity_W_per_m_K": null}, "structure": {"cell": {"a": 13.595, "b": 4.269, "c": 6.922, "beta": 105.65}, "sites": [["Li", "4i", 0.3167, 0, 0.3928], ["Ca", "2a", 0, 0, 0], ["Br", "4i", 0.1291, 0, 0.4097], ["Br", "4i", 0.3751, 0, 0.0826]], "relaxed_in": "r²SCAN+rVV10", "starting_structure": "a calculated one from the Alexandria database"}, "ground_state": {"method": "r²SCAN+rVV10", "program": "dft", "energy_above_hull_meV_per_atom": 21, "magnetic_order": "none"}, "notes_on_the_results": {"notes": ["The conductivity isn't settled, since in displacements as large as thermal motion's at 300 K the cubic forces are 30.1% of the harmonic ones, and we trust force constants of the lattice at rest only up to 30%. Its phonons' widths are on average 3.7% of their frequencies. The fitted force constants give no imaginary phonon.", "The solution itself came to 1.47 W/(m K), as a mean over directions. That and the figures below may be far off, and count as no values. In our tests, crystals that were too anharmonic mostly came out at 0.4 to 0.9 times their measured conductivities, but CuI at 4 times. The force constants were fitted to the forces in 206 randomly displaced supercells, with Born charges found by perturbation theory with r²SCAN.", "By direction, the solution came to 1.10 W/(m K) along a, 1.93 along b and 1.38 along c.", "The heat capacity is 1.40 MJ/(m³ K). In displacements as large as classical thermal motion's, the cubic forces are 30% of the harmonic ones. The strongest bonds set that figure, which says little of a loosely held atom. Over all the modes, most of which carry little heat, the phonons' widths are on average 3.7% of their frequencies. Four-phonon collisions make 20% of the scattering of those that carry the heat.", "Half of the heat is carried by phonons below 38 cm⁻¹, and nine tenths below 103, in a spectrum that reaches 387 and whose widest gap runs from 141 to 176. Half is carried by free paths of over 8.0 nm, in modes that hold 3.9% of the heat capacity. Half is carried by phonons that are faster than 1.4 km/s, and half by those that live longer than 6.1 ps. These medians follow whichever modes still carry the heat, so more scattering can raise them.", "By frequency, in steps of 20 cm⁻¹ from zero, the shares of the heat are 24, 28, 19, 11, 7, 4, 1, 0, 0 and 1%, with 4% above 200. By branch, counted from the lowest at each wavevector, the first 6 carry 22, 23, 15, 6, 7 and 4%, and the other 15 together 22%.", "These are the 8 modes with the largest shares of the heat on this mesh of 1,530 wavevectors, each with its number of equivalent wavevectors, its frequency, speed and lifetime, and their joint share: branch 1 at q = (1/5, 0, 0), ×2, 6 cm⁻¹, 2.2 km/s, 88 ps, 1.6%; branch 3 at q = (0, 1/17, 0), ×2, 15 cm⁻¹, 3.2 km/s, 40 ps, 1.4%; branch 1 at q = (0, 1/17, 0), ×2, 7 cm⁻¹, 1.6 km/s, 140 ps, 1.3%; branch 2 at q = (0, 0, 1/9), ×2, 9 cm⁻¹, 1.6 km/s, 110 ps, 1.2%; branch 3 at q = (0, 0, 1/9), ×2, 14 cm⁻¹, 3.1 km/s, 28 ps, 1.1%; branch 1 at q = (0, 0, 1/9), ×2, 8 cm⁻¹, 2.4 km/s, 41 ps, 1.0%; branch 2 at q = (1/5, 1/17, −1/9), ×4, 14 cm⁻¹, 1.7 km/s, 49 ps, 0.9%; branch 1 at q = (1/5, 1/17, 0), ×4, 9 cm⁻¹, 1.7 km/s, 50 ps, 0.9%. The modes nearest Γ also stand for the longer waves that the mesh misses, so their shares, and those of the lowest frequencies, depend on the mesh. The four-phonon rates are sampled at random, so the lifetime and share of a mode that is scattered mostly that way can be far off.", "It would be 26% higher without four-phonon scattering, 1% higher with one isotope of each element, and 3% lower by relaxation times, which treat every collision as resisting the flow. Tunnelling between modes gives 9% of it, or 0.13 W/(m K), which is left out of the shares of the heat above. Our own correction for the longest sound waves, which phono3py's mesh samples poorly, gives 7% of the conductivity. In grains of 100 nm, whose walls scatter every phonon, it is 1.24 W/(m K), or 84% as much. That includes 0.13 W/(m K) of tunnelling, which was calculated again with the walls' scattering added to the modes' widths. Of the heat in those grains, tunnelling aside, half is carried below 45 cm⁻¹ and nine tenths below 111, and the lowest three branches carry 54%. With tunnelling, the conductivity within such a grain is 0.90 W/(m K) along a, 1.66 along b and 1.12 along c. Tunnelling isn't calculated again for the mean values without four-phonon scattering and with one isotope of each element, but is held at 0.13 W/(m K).", "By the fitted force constants, the lowest optical mode at Γ is 48 cm⁻¹, moving the atoms mostly along a, with 89% of its kinetic energy on Br (47% on Br2 and 42% on Br1); and the lowest mode of the waves that double the cell, at the zone-boundary point q = (1, 0, 0), is 19 cm⁻¹, moving the atoms mostly along c, with 84% of its kinetic energy on Br (46% on Br1 and 38% on Br2) and 11% on Ca. Under 40 cm⁻¹ the fit can be off by tens of cm⁻¹, and can hide a weak instability. A mode can be low because its atoms are heavy, so these shares needn't show which atom is held most loosely.", "A separate calculation of its harmonic spectrum, by frozen waves, found no imaginary mode at its own wavevectors."]}, "run_times": {"this_property": ["Drawing of randomly displaced supercells: 1 s on 4 vCPUs (AMD EPYC).", "r²SCAN+rVV10 single point, 166 runs: from 5 s (21 atoms, 4 k-points) to 28 s (28 atoms, 2×2×2 k-mesh) on 4 vCPUs, summing to 44 min.", "r²SCAN+rVV10 single point, 44 runs: from 5 s (35 atoms, 6 k-points) to 16 s (35 atoms, 2×2×2 k-mesh) on 16 vCPUs, summing to 6.5 min.", "r²SCAN DFPT permittivity and Born charges with their ground state (7 atoms, 72 k-points, further k-points of its own for the field's response): 8 s on 16 vCPUs (Intel Xeon).", "phono3py and FourPhonon, phonon Boltzmann transport with three-phonon scattering and randomly sampled four-phonon processes, after a fit of force constants to given forces (7 atoms, 1,530 three-phonon q-points): 6.0 min on 16 vCPUs (AMD EPYC).", "Together these used 6.3 vCPU-hours."]}}